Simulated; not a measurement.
{"formula": "MnFe2", "space_group": "C2/m", "property": "magnetic moments under pressure", "method": {"name": "r²SCAN, from cells of slightly less and more volume with the shape and atoms relaxed, at 0 K", "program": "dft", "known_error": "In our tests of r²SCAN on three strongly magnetic metals, the net moment's fall with pressure was within 12% of the measured one in two of them, but three times too small in YFe₂, and in 29 crystals whose d ln m/d ln V was 1 or more, another meta-GGA found no magnetic order in half, and typically differed by a factor of two in the rest."}, "notes": ["r²SCAN can give V, Cr or Mn moments that are too large, or that the real metal lacks, and may then make it far too soft. In one test, on ten metals in which a third or more of the atoms were of those elements and had at least 1 μB, three bulk moduli were 24 to 43% below the measured ones, and the rest within 18%.", "The remaining notes are on the crystal's structure and ground state.", "r²SCAN puts the magnetic metals Cr, Fe and Co too low in energy beside many of their compounds, so one that has been made can seem unstable, most of all where that element is among its competing phases.", "r²SCAN can give a metal moments that are too large, or that the real one lacks, and can choose the wrong order.", "r²SCAN's large moments on Mn made several metals' volumes over 5% too large in our tests."], "caution": "The crystal's structure or ground state is in some doubt; see the notes after the results.", "values": {"log_moment_slope_with_log_volume": 0.86, "hydrostatic_bulk_modulus_GPa": 117}, "structure": {"cell": {"a": 9.066, "b": 2.895, "c": 5.962, "beta": 109.28}, "sites": [["Mn", "4i", 0.3284, 0, 0.168], ["Fe", "2a", 0, 0, 0], ["Fe", "2c", 0, 0, 0.5], ["Fe", "4i", 0.3443, 0, 0.6688]], "relaxed_in": "r²SCAN", "starting_structure": "a calculated one from the Alexandria database"}, "ground_state": {"method": "r²SCAN", "program": "dft", "energy_above_hull_meV_per_atom": 98, "magnetic_order": "antiferromagnetic"}, "notes_on_the_results": {"notes": ["With 2% less and more volume (steps of 0.02 in ln V), and the shape and atoms relaxed, in the same magnetic order, the pressure changes by +2.43 and −2.24 GPa, which is a bulk modulus of 117 GPa. Each 1% of volume changes a by 0.34%, b by 0.35% and c by 0.31%, and the angles too.", "The integral of the spin density's size, which is 3.06 μB per atom, changes by −1.77% when squeezed and by +1.67% when stretched, so d ln m/d ln V is 0.86.", "The remaining notes are on the crystal's structure and ground state.", "The crystal's relaxation moved far from the starting structure.", "The crystal's relaxation began in space group Cm with 6 atoms in the primitive cell, and ended within 0.03 Å of the higher symmetry of space group C2/m."]}, "run_times": {"this_property": ["r²SCAN relaxation in a fixed cell, 9 runs (12 atoms, 594 k-points, spin-polarised): from 25 s (2 steps) to 44 s (3 steps) on 16 vCPUs (AMD EPYC), summing to 5.5 min."]}}